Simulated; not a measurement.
{"formula": "Ag3TeF8", "space_group": "C222", "property": "band gap", "method": {"name": "HSE06, without phonons or spin–orbit coupling", "program": "dft", "known_error": "We have no test on such magnets, and in our tests on 44 magnetic insulators of 3d metals HSE06 missed the measured gap by 0.7 eV on average."}, "notes": ["The least direct gap is taken within one spin.", "HSE06 with spin–orbit coupling isn't set up here for magnets.", "Spin–orbit coupling, which is left out, may change this gap.", "Coordinates of k are in the reciprocal axes of the conventional cell.", "The remaining notes are on the crystal's structure and ground state.", "Without a U, r²SCAN can turn an insulating oxide or halide with moments into a metal.", "r²SCAN can give a metal moments that are too large, or that the real one lacks, and can choose the wrong order."], "structure": {"cell": {"a": 5.618, "b": 11.233, "c": 7.08}, "sites": [["Ag", "2a", 0, 0, 0], ["Ag", "4k", 0.25, 0.25, 0.7667], ["Te", "2d", 0, 0, 0.5], ["F", "4g", 0, 0.1876, 0], ["F", "4h", 0, 0.1872, 0.5], ["F", "8l", 0.2429, 0.0212, 0.7173]], "relaxed_in": "r²SCAN", "starting_structure": "a calculated one from the Alexandria database"}, "values": {"band_gap_eV": 0.32, "gap_type": "indirect", "valence_top_at": "Γ", "conduction_bottom_at": "zone-boundary point k = (0, 1, 0.5)", "least_direct_gap_eV": 0.37, "least_direct_gap_at": "Γ", "band_gap_with_spin_orbit_eV": null, "sizes_of_the_largest_moments_within_atomic_spheres_μB": {"Ag": 0.52, "F": 0.14}}, "ground_state": {"method": "r²SCAN", "program": "dft", "energy_above_hull_meV_per_atom": 160, "band_gap_eV": 0.0, "band_gap_with_spin_orbit_eV": 0.0, "magnetic_order": "ferromagnetic"}, "notes_on_the_results": {"notes": ["Both edges belong to the minority spin.", "The remaining notes are on the crystal's structure and ground state.", "The ground state's Fermi level lies about 0.3 eV below a gap of about 2.9 eV, with 1 hole between them for every 12 atoms."]}, "run_times": {"this_property": ["HSE06 single point with band energies, 3 runs (12 atoms, 90 k-points, spin-polarised): from 86 s (bands at 11 k-points) to 99 s (bands at 4 k-points) on 16 vCPUs (AMD EPYC), summing to 4.7 min.", "PBEsol+U single point, 2 runs (12 atoms, 18 k-points, spin-polarised): 11 to 12 s each on 4 vCPUs (AMD EPYC).", "PBEsol+U search for the lowest filling of the orbitals (12 atoms, 18 k-points, spin-polarised, light settings): 14 s on 4 vCPUs (AMD EPYC).", "Together these used 78 vCPU-minutes."]}}